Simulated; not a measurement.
{"material": "Mo₀.₇₅W₀.₂₅S₂ on MoTe₂", "family": "stacked monolayers of transition-metal dichalcogenides", "design": {"first": "MoTe2", "second": "Mo0.75W0.25S2"}, "what": "The band offsets of one monolayer on another. The barrier for an electron is the second sheet's conduction edge less the first's, and for a hole the first's valence edge less the second's. Where a sheet's two faces are of different elements, the one named last faces the other sheet. A polar sheet's free structure may be given either way up. No sheet's stability was tested. Structures are Cartesian, in Å.", "method": "Each free sheet is relaxed in r²SCAN+rVV10 within its structure type, after a rough relaxation in PBEsol. Its band edges against the vacuum are HSE06's, with r²SCAN's shift by spin–orbit coupling. A slightly strained common cell, relaxed in r²SCAN+rVV10, adds the dipole that joining makes. It stands for a twisted or incommensurate stack, on which the spacing and binding depend. The sheets' mixing of states and screening of each other are left out, as are excitons, and an alloy is one ordered cell. All is in VASP, without spin polarisation.", "check_against_measurements": {"summary": "Five measured barriers for electrons, all between dichalcogenides of Mo, W or Pt, were missed by 0.07 eV on average, and the difference between two that share a sheet by 0.13 eV, against 0.29 for predicting no change. Three are differences of excitons' energies that neglect their binding, so are probably too small (Baranowski 2017, Catanzaro 2023, Zhao 2024), one is converted from a valence offset (Li 2021, with Goryca 2019's gaps), and the only one from tunnelling spectra was missed by 0.26 eV (Zhang 2025). No polar sheet, no sheet of Zr, Hf or Pd, and no gap or binding energy was checked.", "properties": {"barrier for electrons": {"bar": "missed, with only five measured junctions and four independent changes, where it asks for six of each (their error in a change was 0.13 eV, against 0.29 for predicting none)", "least_change_taken_as_resolved": "0.3 eV"}}, "failed": {"barrier for holes": "an error in a change of 1.12 eV, against a bar of 0.35 and 1.07 for predicting no change, mostly through three doubtful measurements among nine"}}, "first": {"name": "MoTe2", "formula": "MoTe2", "structure_type": "trigonal prisms, like MoS₂", "edges_against_the_facing_vacuum_eV": {"r2SCAN": {"valence": -5.036, "conduction": -3.867}, "HSE06": {"valence": -5.216, "conduction": -3.713}, "HSE06_with_spin_orbit_shift": {"valence": -5.084, "conduction": -3.716}}, "edges_in_this_cell's_zone": ["K", "K"], "gap_eV": 1.367, "least_direct_gap_eV": 1.367, "vacuum_rise_from_far_to_facing_side_eV": 0.0, "before_relaxing": {"symbols": ["Te", "Mo", "Te"], "cell": [[3.5894, 0.0, 0.0], [-1.7947, 3.108512, 0.0], [0.0, 0.0, 17.58497]], "positions": [[0.0, 2.072341, 7.0], [0.0, 0.0, 8.792485], [0.0, 2.072341, 10.58497]]}, "relaxed": {"symbols": ["Te", "Mo", "Te"], "cell": [[3.542262, 0.0, 0.0], [-1.771131, 3.067689, 0.0], [0.0, 0.0, 17.591053]], "positions": [[-0.0, 2.045126, 7.0], [-0.0, 0.0, 8.795526], [-0.0, 2.045126, 10.591053]]}}, "second": {"name": "Mo0.75W0.25S2", "formula": "Mo3WS8", "structure_type": "trigonal prisms, with the metals ordered in a 2×2 cell", "edges_against_the_facing_vacuum_eV": {"r2SCAN": {"valence": -6.063, "conduction": -4.268}, "HSE06": {"valence": -6.303, "conduction": -4.122}, "HSE06_with_spin_orbit_shift": {"valence": -6.196, "conduction": -4.132}}, "edges_in_this_cell's_zone": ["K", "K"], "gap_eV": 2.064, "least_direct_gap_eV": 2.064, "vacuum_rise_from_far_to_facing_side_eV": 0.0, "before_relaxing": {"symbols": ["S", "Mo", "S", "S", "Mo", "S", "S", "Mo", "S", "S", "W", "S"], "cell": [[6.3142, 0.0, 0.0], [-3.1571, 5.468258, 0.0], [0.0, 0.0, 17.153204]], "positions": [[-0.0, 1.822753, 7.0], [0.0, 0.0, 8.576602], [-0.0, 1.822753, 10.153204], [-1.57855, 4.556881, 7.0], [-1.57855, 2.734129, 8.576602], [-1.57855, 4.556881, 10.153204], [3.1571, 1.822753, 7.0], [3.1571, 0.0, 8.576602], [3.1571, 1.822753, 10.153204], [1.57855, 4.556881, 7.0], [1.57855, 2.734129, 8.576602], [1.57855, 4.556881, 10.153204]]}, "relaxed": {"symbols": ["S", "Mo", "S", "S", "Mo", "S", "S", "Mo", "S", "S", "W", "S"], "cell": [[6.349669, 0.0, 0.0], [-3.174834, 5.498974, 0.0], [0.0, 0.0, 17.115936]], "positions": [[0.002438, 1.834399, 7.001207], [-3.170105, 5.496244, 8.557968], [0.002438, 1.834399, 10.114729], [-1.587417, 4.582479, 7.0], [-1.587417, 2.754948, 8.557968], [-1.587417, 4.582479, 10.115936], [3.172396, 1.834399, 7.001207], [-0.00473, 5.496244, 8.557968], [3.172396, 1.834399, 10.114729], [1.587417, 4.579663, 7.001207], [1.587417, 2.749487, 8.557968], [1.587417, 4.579663, 10.114729]]}}, "alignment": "type II, with electrons in Mo₀.₇₅W₀.₂₅S₂ and holes in MoTe₂, 1.06 eV apart", "barriers_from_first_into_second_eV": {"electron": -0.311, "hole": 1.007}, "stack": {"principal_strains": [[-0.0028, -0.0028], [0.0029, 0.0029]], "spacing_A": 3.644, "rigid_binding_meV_per_A2": 17.51, "rise_of_second_sheet_by_the_dipole_eV": 0.105, "before_relaxing": {"symbols": ["Te", "Mo", "Te", "Te", "Mo", "Te", "Te", "Mo", "Te", "Te", "Mo", "Te", "Te", "Mo", "Te", "Te", "Mo", "Te", "Te", "Mo", "Te", "Te", "Mo", "Te", "Te", "Mo", "Te", "Te", "Mo", "Te", "Te", "Mo", "Te", "Te", "Mo", "Te", "Te", "Mo", "Te", "S", "Mo", "S", "S", "Mo", "S", "S", "Mo", "S", "S", "W", "S", "S", "Mo", "S", "S", "Mo", "S", "S", "Mo", "S", "S", "W", "S", "S", "Mo", "S", "S", "Mo", "S", "S", "Mo", "S", "S", "W", "S", "S", "Mo", "S", "S", "Mo", "S", "S", "Mo", "S", "S", "W", "S"], "cell": [[12.735623, 0.0, 0.0], [-6.367812, 11.029374, 0.0], [0.0, 0.0, 24.198989]], "positions": [[-1.469495, 8.766938, 7.0], [-2.93899, 10.180961, 8.795526], [-1.469495, 8.766938, 10.591053], [1.959327, 7.918525, 7.0], [0.489832, 9.332547, 8.795526], [1.959327, 7.918525, 10.591053], [5.388148, 7.070112, 7.0], [3.918653, 8.484134, 8.795526], [5.388148, 7.070112, 10.591053], [8.81697, 6.221698, 7.0], [7.347475, 7.635721, 8.795526], [8.81697, 6.221698, 10.591053], [-0.489832, 5.373285, 7.0], [-1.959327, 6.787307, 8.795526], [-0.489832, 5.373285, 10.591053], [2.93899, 4.524871, 7.0], [1.469495, 5.938894, 8.795526], [2.93899, 4.524871, 10.591053], [6.367812, 3.676458, 7.0], [4.898317, 5.09048, 8.795526], [6.367812, 3.676458, 10.591053], [9.796633, 2.828045, 7.0], [8.327138, 4.242067, 8.795526], [9.796633, 2.828045, 10.591053], [0.489832, 1.979631, 7.0], [-0.979663, 3.393654, 8.795526], [0.489832, 1.979631, 10.591053], [3.918653, 1.131218, 7.0], [2.449158, 2.54524, 8.795526], [3.918653, 1.131218, 10.591053], [7.347475, 0.282804, 7.0], [5.87798, 1.696827, 8.795526], [7.347475, 0.282804, 10.591053], [4.408485, 10.463765, 7.0], [9.306802, 0.848413, 8.795526], [4.408485, 10.463765, 10.591053], [-4.898317, 9.615352, 7.0], [0.0, 0.0, 8.795526], [-4.898317, 9.615352, 10.591053], [-1.281953, 4.762749, 17.197782], [3.489164, 5.681949, 15.641021], [-1.281953, 4.762749, 14.08426], [1.901954, 4.765572, 17.198989], [0.314743, 5.681949, 15.641021], [1.901954, 4.765572, 14.083053], [9.864163, 2.009641, 17.197782], [1.901954, 2.932821, 15.641021], [9.864163, 2.009641, 14.08426], [0.307555, 2.009641, 17.197782], [-1.281953, 2.927344, 15.641021], [0.307555, 2.009641, 14.08426], [5.085859, 4.762749, 17.197782], [9.856975, 5.681949, 15.641021], [5.085859, 4.762749, 14.08426], [8.269765, 4.765572, 17.198989], [6.682555, 5.681949, 15.641021], [8.269765, 4.765572, 14.083053], [3.496351, 2.009641, 17.197782], [8.269766, 2.932821, 15.641021], [3.496351, 2.009641, 14.08426], [6.675367, 2.009641, 17.197782], [5.085859, 2.927344, 15.641021], [6.675367, 2.009641, 14.08426], [-4.465859, 10.277437, 17.197782], [0.305258, 11.196636, 15.641021], [-4.465859, 10.277437, 14.08426], [-1.281952, 10.28026, 17.198989], [-2.869163, 11.196636, 15.641021], [-1.281952, 10.28026, 14.083053], [6.680257, 7.524328, 17.197782], [-1.281952, 8.447508, 15.641021], [6.680257, 7.524328, 14.08426], [-2.876351, 7.524328, 17.197782], [-4.465858, 8.442031, 15.641021], [-2.876351, 7.524328, 14.08426], [1.901953, 10.277437, 17.197782], [6.67307, 11.196636, 15.641021], [1.901953, 10.277437, 14.08426], [5.08586, 10.28026, 17.198989], [3.498649, 11.196636, 15.641021], [5.08586, 10.28026, 14.083053], [0.312445, 7.524328, 17.197782], [5.08586, 8.447508, 15.641021], [0.312445, 7.524328, 14.08426], [3.491461, 7.524328, 17.197782], [1.901953, 8.442031, 15.641021], [3.491461, 7.524328, 14.08426]]}, "relaxed": {"symbols": ["Te", "Mo", "Te", "Te", "Mo", "Te", "Te", "Mo", "Te", "Te", "Mo", "Te", "Te", "Mo", "Te", "Te", "Mo", "Te", "Te", "Mo", "Te", "Te", "Mo", "Te", "Te", "Mo", "Te", "Te", "Mo", "Te", "Te", "Mo", "Te", "Te", "Mo", "Te", "Te", "Mo", "Te", "S", "Mo", "S", "S", "Mo", "S", "S", "Mo", "S", "S", "W", "S", "S", "Mo", "S", "S", "Mo", "S", "S", "Mo", "S", "S", "W", "S", "S", "Mo", "S", "S", "Mo", "S", "S", "Mo", "S", "S", "W", "S", "S", "Mo", "S", "S", "Mo", "S", "S", "Mo", "S", "S", "W", "S"], "cell": [[12.735623, 0.0, 0.0], [-6.367812, 11.029374, 0.0], [0.0, 0.0, 24.353347]], "positions": [[-1.469507, 8.767068, 7.00052], [-2.938729, 10.180375, 8.79911], [-1.469333, 8.765648, 10.60115], [1.959278, 7.918593, 7.000481], [0.489775, 9.332604, 8.799886], [1.959283, 7.919305, 10.601074], [5.388116, 7.0702, 7.000095], [3.918129, 8.483584, 8.798913], [5.386803, 7.068943, 10.600366], [8.8171, 6.221871, 7.000538], [7.346991, 7.635005, 8.798504], [8.816414, 6.221982, 10.600731], [-0.489814, 5.373371, 7.000321], [-1.959348, 6.787757, 8.799359], [-0.486836, 5.375544, 10.598104], [2.938854, 4.524954, 7.000457], [1.470146, 5.939227, 8.799178], [2.942815, 4.524591, 10.598687], [6.367846, 3.676516, 7.000674], [4.89888, 5.090473, 8.798494], [6.368313, 3.677274, 10.601114], [9.796663, 2.828152, 7.0], [8.326812, 4.242865, 8.79853], [9.795635, 2.832335, 10.596985], [0.489699, 1.979706, 7.000089], [-0.979766, 3.394719, 8.798282], [0.491146, 1.979705, 10.592541], [3.918639, 1.131328, 7.00005], [2.450265, 2.54524, 8.79831], [3.920391, 1.12834, 10.598188], [7.347506, 0.282773, 7.000569], [5.878241, 1.697069, 8.798967], [7.345564, 0.284161, 10.600206], [4.40852, 10.463807, 7.000256], [9.305881, 0.849103, 8.79874], [4.404633, 10.464589, 10.595982], [-4.898314, 9.615632, 7.000277], [-0.000471, -0.00048, 8.798223], [-4.900277, 9.611567, 10.596602], [-1.282168, 4.761902, 17.351844], [3.488389, 5.681881, 15.796484], [-1.284975, 4.760634, 14.245078], [1.900967, 4.765091, 17.352813], [0.313775, 5.681946, 15.797521], [1.89794, 4.766925, 14.24126], [9.864384, 2.009945, 17.351682], [1.901363, 2.934192, 15.799248], [9.864457, 2.005312, 14.246235], [0.307456, 2.010048, 17.352842], [-1.282658, 2.927081, 15.799005], [0.306788, 2.009348, 14.251375], [5.085865, 4.761987, 17.351067], [-2.879908, 5.681592, 15.796905], [5.084716, 4.763557, 14.239889], [8.268718, 4.764972, 17.35226], [6.682972, 5.6817, 15.795557], [8.26965, 4.763851, 14.237061], [3.496706, 2.010314, 17.351326], [8.269407, 2.93251, 15.796564], [3.494834, 2.012976, 14.24489], [6.675293, 2.010104, 17.351192], [5.08624, 2.928143, 15.795885], [6.675651, 2.00822, 14.240029], [-4.465794, 10.276712, 17.352125], [6.673101, 0.166914, 15.796668], [-4.463225, 10.280494, 14.247078], [-1.28289, 10.27986, 17.352206], [3.499686, 0.168303, 15.798051], [-1.280944, 10.282017, 14.237346], [6.680681, 7.524731, 17.350815], [-1.282034, 8.448301, 15.796177], [6.683179, 7.525482, 14.241357], [-2.876513, 7.524697, 17.351217], [-4.46476, 8.442633, 15.796566], [-2.875066, 7.524903, 14.240126], [1.902075, 10.276524, 17.351254], [0.305553, 0.167032, 15.800622], [1.903468, 10.274759, 14.241855], [5.085049, 10.279601, 17.353347], [9.867271, 0.165764, 15.798617], [5.089292, 10.278955, 14.245219], [0.312695, 7.524768, 17.350635], [5.086667, 8.447237, 15.797275], [0.311366, 7.524304, 14.240017], [3.49149, 7.5246, 17.351261], [1.902265, 8.441519, 15.795949], [3.492454, 7.523885, 14.240392]]}}, "run_times": ["r²SCAN+rVV10 relaxation of a free sheet in VASP, on 9×9 k-points (3 atoms): 271 s on 16 vCPUs (Intel Xeon).", "r²SCAN and HSE06 bands of a free sheet in VASP, on 18×18 k-points (3 atoms): 262 s on 16 vCPUs (Intel Xeon).", "r²SCAN bands of a free sheet with spin–orbit coupling in VASP, on 36×36 k-points (3 atoms): 440 s on 16 vCPUs (Intel Xeon).", "r²SCAN+rVV10 relaxation of a free sheet in VASP, on 5×5 k-points (12 atoms): 1,232 s on 16 vCPUs (AMD EPYC).", "r²SCAN and HSE06 bands of a free sheet in VASP, on 6×6 k-points (12 atoms): 206 s on 60 vCPUs (Intel Xeon).", "r²SCAN bands of a free sheet with spin–orbit coupling in VASP, on 6×6 k-points (12 atoms): 203 s on 60 vCPUs (Intel Xeon).", "r²SCAN+rVV10 search for the stack's spacing in VASP, on 2×2 k-points (87 atoms): 2,085 s on 60 vCPUs (AMD EPYC).", "r²SCAN+rVV10 relaxation of the stack in VASP, on 2×2 k-points (87 atoms): 1,975 s on 60 vCPUs (AMD EPYC).", "r²SCAN+rVV10 energy and dipole of the stack in VASP, on 2×2 k-points (87 atoms): 1,309 s on 60 vCPUs (AMD EPYC).", "r²SCAN+rVV10 energy and dipole of the stack's lower sheet in VASP, on 2×2 k-points (39 atoms): 584 s on 60 vCPUs (AMD EPYC).", "r²SCAN+rVV10 energy and dipole of the stack's upper sheet in VASP, on 2×2 k-points (48 atoms): 652 s on 60 vCPUs (AMD EPYC)."]}